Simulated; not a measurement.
{"formula": "Au4SnSb", "space_group": "F-43m", "property": "Bader charges", "method": {"name": "r²SCAN, with Bader's analysis of the density", "program": "our DFT code", "known_error": "In our tests on over 100 crystals, our DFT code's and VASP's mean charges of an element differed by 0.01 e in the median, and by about 0.3 e at most, in perchlorates, where our DFT code's match a calculation with all the electrons."}, "notes": ["A Bader charge is not an oxidation state: in a salt it's usually smaller, and in an alloy it also counts how the atoms share the space.", "Our own script averages the atoms' charges, and gives any maximum of the density on a bond between two like atoms of a non-metal or metalloid to those atoms.", "Electrons between the atoms, as in an electride, count as an atom's unless the density has a maximum there.", "The values leave out spin–orbit coupling.", "The remaining notes are on the crystal's structure and ground state.", "Another structure of this formula, one from Alexandria in space group P1, lies 99 meV per atom below the crystal."], "values": {"mean_charges_e": {"Au": -0.24, "Sn": 0.65, "Sb": 0.3}, "mean_basin_volumes_Å3": {"Au": 19.7, "Sn": 21.8, "Sb": 24.4}}, "structure": {"cell": {"a": 7.94}, "sites": [["Au", "16e", 0.625, 0.625, 0.625], ["Sn", "4a", 0, 0, 0], ["Sb", "4c", 0.25, 0.25, 0.25]], "relaxed_in": "r²SCAN", "starting_structure": "a calculated one from the Alexandria database"}, "ground_state": {"method": "r²SCAN", "program": "our DFT code", "energy_above_hull_meV_per_atom": 148, "magnetic_order": "none"}, "run_times": {"this_property": ["Our DFT code, r²SCAN single point with Bader charges (6 atoms, 9×9×9 k-mesh): 29 s on 4 vCPUs (Intel Xeon)."]}}